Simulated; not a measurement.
{"formula": "Na2YScO4", "space_group": "P2/m", "property": "relaxed structure and formation energy", "method": {"name": "r²SCAN", "program": "dft", "known_error": "On oxides and halides in our tests, it missed measured formation enthalpies by 0.07 eV per atom and volumes by 1% on average. Its competing phases and elements may have used any of our builds. Put on one zero, their energies agreed within 0.13 meV per atom in nine of ten, but about one magnetic run in fifty ended in another state."}, "notes": ["A learned potential took the relaxation's first steps, and DFT finished it. No distortion of lower symmetry was looked for, except any that an order of spins or orbitals brings, so the crystal may be unstable against one.", "The hull is built from a list of measured and predicted phases of these elements, in the same method. Most of those were relaxed by a learned potential and then loosely by DFT, which in a few left the potential's cell as it was.", "In our tests the cohesive energies of 22 transition metals missed by 0.4 eV per atom on average, and a compound carries its elements' errors in proportion.", "A label such as Na1 counts that element's sites, in the structure's order.", "Our list of phases has no other structure of this formula, so none was compared.", "The gap in r²SCAN is typically 20 to 30% too narrow, by our tests."], "values": {"formation_energy_eV_per_atom": -3.053, "energy_above_hull_meV_per_atom": 30, "cohesive_energy_eV_per_atom": 5.76, "band_gap_eV": 4.63, "gap_is_direct": false, "least_direct_gap_eV": 4.69, "density_g_per_cm3": 3.98, "volume_Å3_per_atom": 12.72, "magnetic_order": "none", "dimensions_of_bonding": 3, "is_polar": false, "nearest_neighbours_Å": {"Sc–O": 2.14, "Y–O": 2.25, "Na–O": 2.43}, "neighbours": {"Na1": "6 O (4 at 2.50 and 2 at 2.53 Å) [NaO₆ octahedron, angles 82 to 98°]", "Na2": "6 O (2 at 2.43 and 4 at 2.44 Å) [NaO₆ octahedron, angles 81 to 99°]", "Y": "6 O (4 at 2.25 and 2 at 2.26 Å) [YO₆ octahedron, angles 82 to 98°]", "Sc": "6 O (2 at 2.14 and 4 at 2.18 Å) [ScO₆ octahedron, angles 82 to 98°]", "O1": "1 Sc at 2.14 Å, 2 Y at 2.25 Å and 3 Na (2 at 2.44 and 1 at 2.53 Å)", "O2": "2 Sc at 2.18 Å, 1 Y at 2.26 Å and 3 Na (1 at 2.43 and 2 at 2.50 Å)"}, "shortest_distances_of_other_pairs_Å": {"Na–Na": 3.28, "Y–Sc": 3.28, "Y–Y": 3.28, "Sc–Sc": 3.28, "Na–Y": 3.32, "Na–Sc": 3.32}, "lowest_mixture_of_other_formulas": [{"formula": "NaScO2", "space_group": "R-3m", "share_of_atoms": 0.5, "formation_energy_eV_per_atom": -3.114, "structure_is_from": "the Materials Project"}, {"formula": "NaYO2", "space_group": "C2/c", "share_of_atoms": 0.5, "formation_energy_eV_per_atom": -3.053, "structure_is_from": "the Materials Project"}], "energy_above_that_mixture_meV_per_atom": 30}, "structure": {"cell": {"a": 5.686, "b": 3.283, "c": 5.769, "beta": 109.2}, "sites": [["Na", "1a", 0, 0, 0], ["Na", "1e", 0.5, 0.5, 0], ["Y", "1f", 0, 0.5, 0.5], ["Sc", "1g", 0.5, 0, 0.5], ["O", "2m", 0.2513, 0, 0.7101], ["O", "2n", 0.2762, 0.5, 0.293]], "relaxed_in": "r²SCAN", "before_relaxation": {"source": "a calculated one from the Alexandria database", "space_group": "P2/m", "cell": {"a": 5.736, "b": 3.314, "c": 5.859, "beta": 109.06}, "sites": [["Na", "1a", 0, 0, 0], ["Na", "1e", 0.5, 0.5, 0], ["Y", "1f", 0, 0.5, 0.5], ["Sc", "1g", 0.5, 0, 0.5], ["O", "2m", 0.251, 0, 0.709], ["O", "2n", 0.2769, 0.5, 0.2944]]}}, "notes_on_the_results": {"notes": ["Through its 6 O, Na1 shares edges with 6 Na, 4 Y and 2 Sc, and corners with 6 Sc. Through its 6 O, Na2 shares edges with 6 Na, 2 Y and 4 Sc, and corners with 6 Y. Through its 6 O, Y shares edges with 6 Na, 2 Y and 4 Sc, and corners with 6 Na. Through its 6 O, Sc shares edges with 6 Na, 4 Y and 2 Sc, and corners with 6 Na.", "The formation energy is relative to bcc Na, hcp Y (ferromagnetic in r²SCAN, unlike the real metal; the moments lower that metal by about 40 meV per Y atom), hcp Sc (ferromagnetic in r²SCAN, unlike the real metal; the moments lower that metal by about 40 meV per Sc atom) and O₂ molecules.", "No moments survive from a start with parallel spins.", "The band gap is indirect, from Γ to the zone-boundary point k = (0.5, 0.5, −0.5). The least direct gap lies at Γ. Here k is in the reciprocal axes of the conventional cell."]}, "run_times": {"relaxation_and_ground_state": ["The learned potential PET-MAD, first guess at the structure, which DFT may not use (8 atoms): 14 s on 4 vCPUs (AMD EPYC).", "r²SCAN single point, 2 runs (8 atoms): 13 s (96 k-points, spin-polarised) and 13 s (384 k-points) on 4 vCPUs (Intel Xeon).", "r²SCAN relaxation (8 atoms, 96 k-points, 5 steps): 12 s on 4 vCPUs (Intel Xeon).", "r²SCAN single point with band energies, 3 runs (8 atoms, 96 k-points): from 7 s (bands at 11 k-points) to 16 s (bands at 180 k-points) on 4 vCPUs (Intel Xeon), summing to 33 s.", "Together these used 5.7 vCPU-minutes."]}}